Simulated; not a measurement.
{"formula": "SrCaRhSi", "space_group": "R3m", "property": "orbital make-up of the electronic states", "method": {"name": "r²SCAN+rVV10, with Löwdin's projections of the states", "program": "our DFT code", "known_error": "In our tests on 61 crystals, our DFT code and VASP agreed within 0.05 eV on a centre and 1 point on a share nine times in ten, but another choice of orbitals often changes a share by 10 to 60% of itself, and typically moves a centre by 0.1 eV, or by 0.3 for an early metal's d and 0.7 for a metal's p."}, "notes": ["Our DFT code projects the states on free atoms' orbitals, made orthogonal by Löwdin's method, and our own script averages over energy, so counts and shares are approximate.", "A shell's centre is the mean energy of the middle 80% of its filled states, over all its element's atoms, and its marks are the means around their 10% and 90% points. Its count includes its share of the bonds, so a formally empty shell has one too.", "Energies are from the Fermi level, and states are counted down to −12 eV, or −17 for Si 3p. A shell may have gaps between its marks, so its centre is a mean and needn't be a level. Weight in a distant band can pull a mark far out, and the centre too.", "Densities of states are of both spins, and are converged to about 5%, except beside narrow peaks and in dips. Those at the Fermi level are averaged over about 0.1 eV, so beside a steep edge they take in its tail.", "The rest of the states lies in shells that aren't named, such as most elements' outer s, or in no orbital, as between the atoms. Most metals' empty p shells aren't projected on, so their neighbours' counts and shares take in part of that weight.", "The empty d shells of Sr and Ca are projected on for the shares, and not for the counts.", "The d shells of Sr and Ca are wide enough to take in part of the neighbours' states, so their weight at the Fermi level can be too high."], "structure": {"cell": {"a": 4.118, "c": 23.892}, "sites": [["Sr", "3a", 0, 0, 0], ["Ca", "3a", 0, 0, 0.1726], ["Rh", "3a", 0, 0, 0.424], ["Si", "3a", 0, 0, 0.7583]], "relaxed_in": "r²SCAN+rVV10", "starting_structure": "a calculated one from the Alexandria database"}, "values": {"filled_shells": {"Rh 4d": {"electrons_per_atom": 8.7, "centre_eV": -2.71, "lower_mark_eV": -4.2, "upper_mark_eV": -1.3}, "Si 3p": {"electrons_per_atom": 3.3, "centre_eV": -2.88, "lower_mark_eV": -4.3, "upper_mark_eV": -0.3}}, "states_at_the_fermi_level_per_eV_per_atom": 0.83, "mean_states_per_eV_per_atom_in_ranges_from_the_fermi_level": {"−1.5 to 0 eV": 0.58, "−0.3 to 0 eV": 0.87, "0 to 0.3 eV": 0.66, "0 to 1.5 eV": 0.72}, "shares_at_the_fermi_level_percent": {"Si 3p": 29, "Rh 4d": 20, "Sr 4d": 19, "Ca 3d": 13, "the rest": 19}, "states_at_the_fermi_level_per_eV_per_atom_of_its_element": {"Sr 4d": 0.65, "Ca 3d": 0.43, "Rh 4d": 0.65, "Si 3p": 0.95}}, "ground_state": {"method": "r²SCAN+rVV10", "program": "our DFT code", "energy_above_hull_meV_per_atom": 80, "magnetic_order": "none"}, "notes_on_the_results": {"notes": ["Within 1.5 eV of the Fermi level the density of states, per eV and atom and averaged over about 0.1 eV, is highest (1.17) at the upper end of that range. Within 1.5 eV of the Fermi level it is lowest (0.27) at −1.20 eV."]}, "run_times": {"this_property": ["Our DFT code, r²SCAN+rVV10 single point with density of states, 2 runs (4 atoms, 10×10×10 k-mesh, 19×19×19 k-mesh for the density of states): 25 to 38 s each on 16 vCPUs (AMD EPYC).", "Of these, the runs added for the analysis of the shells (methods run: r²SCAN+rVV10) used 6.7 vCPU-minutes.", "Of these, the runs added for the analysis of the Fermi level (methods run: r²SCAN+rVV10) used 10 vCPU-minutes.", "A calculation may also rest on runs that weren't added for it."]}}